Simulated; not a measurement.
{"formula": "Sr2MnInTe5", "space_group": "Cmc2_1", "property": "orbital make-up of the electronic states", "method": {"name": "r²SCAN+rVV10, with Löwdin's projections of the states", "program": "our DFT code", "known_error": "In our tests on 61 crystals, our DFT code and VASP agreed within 0.05 eV on a centre and 1 point on a share nine times in ten, but another choice of orbitals often changes a share by 10 to 60% of itself, and typically moves a centre by 0.1 eV, or by 0.3 for an early metal's d and 0.7 for a metal's p."}, "notes": ["Our DFT code projects the states on free atoms' orbitals, made orthogonal by Löwdin's method, and our own script averages over energy, so counts and shares are approximate.", "A shell's centre is the mean energy of the middle 80% of its filled states, over all its element's atoms, and its marks are the means around their 10% and 90% points. Its count includes its share of the bonds, so a formally empty shell has one too.", "Energies are from the Fermi level, and states are counted down to −12 eV, or −17 for In 5s, In 5p, Te 5s and Te 5p. A shell may have gaps between its marks, so its centre is a mean and needn't be a level. Weight in a distant band can pull a mark far out, and the centre too.", "Densities of states are of both spins, and are converged to about 5%, except beside narrow peaks and in dips. Those at the Fermi level are averaged over about 0.1 eV, so beside a steep edge they take in its tail.", "The rest of the states lies in shells that aren't named, such as most elements' outer s, or in no orbital, as between the atoms. Most metals' empty p shells aren't projected on, so their neighbours' counts and shares take in part of that weight.", "The empty d shell of Sr is projected on for the shares, and not for the counts.", "The d shell of Sr is wide enough to take in part of the neighbours' states, so its weight at the Fermi level can be too high.", "These states are calculated without spin–orbit coupling, which would split In 5p and Te 5p.", "The remaining notes are on the crystal's structure and ground state.", "r²SCAN+rVV10 can give a metal moments that are too large, or that the real one lacks, and can choose the wrong order."], "caution": "The crystal's structure or ground state is in some doubt; see the notes after the results.", "values": {"filled_shells": {"Mn 3d": {"electrons_per_atom": 5.4, "centre_eV": -3.29, "lower_mark_eV": -3.9, "upper_mark_eV": -1.6}, "In 5s": {"electrons_per_atom": 1.1, "centre_eV": -6.27, "lower_mark_eV": -11.4, "upper_mark_eV": -3.6}, "In 5p": {"electrons_per_atom": 1.8, "centre_eV": null, "lower_mark_eV": null, "upper_mark_eV": -1.4}, "Te 5s": {"electrons_per_atom": 1.8, "centre_eV": -10.61, "lower_mark_eV": -11.5, "upper_mark_eV": -8.5}, "Te 5p": {"electrons_per_atom": 4.8, "centre_eV": -2.09, "lower_mark_eV": -4.0, "upper_mark_eV": -0.7}}, "states_at_the_fermi_level_per_eV_per_atom": 0.18, "mean_states_per_eV_per_atom_in_ranges_from_the_fermi_level": {"−1.5 to 0 eV": 0.74, "−0.3 to 0 eV": 0.33, "0 to 0.3 eV": 0.12, "0 to 1.5 eV": 0.083}, "shares_at_the_fermi_level_percent": {"Te 5p": 80, "Mn 3d": 10, "Sr 4d": 4, "Te 5s": 1, "In 5p": 1, "the rest": 3}, "states_at_the_fermi_level_per_eV_per_atom_of_its_element": {"Sr 4d": 0.03, "Mn 3d": 0.16, "In 5s": 0.003, "In 5p": 0.016, "Te 5s": 0.004, "Te 5p": 0.26}}, "structure": {"cell": {"a": 4.342, "b": 20.203, "c": 13.694}, "sites": [["Sr", "4a", 0, 0.102, 0], ["Sr", "4a", 0, 0.1243, 0.3524], ["Mn", "4a", 0, 0.2365, 0.6144], ["In", "4a", 0, 0.4261, 0.2063], ["Te", "4a", 0, 0.0558, 0.5837], ["Te", "4a", 0, 0.2684, 0.9795], ["Te", "4a", 0, 0.2881, 0.2426], ["Te", "4a", 0, 0.3687, 0.6687], ["Te", "4a", 0, 0.4923, 0.38]], "relaxed_in": "r²SCAN+rVV10", "starting_structure": "a calculated one from the Alexandria database"}, "ground_state": {"method": "r²SCAN+rVV10", "program": "our DFT code", "energy_above_hull_meV_per_atom": 80, "magnetic_order": "ferromagnetic", "kind_of_order_is_decided_in_this_method": false}, "notes_on_the_results": {"notes": ["Part of In 5p lies far down, among the s bands, which pull its lower mark down to −10.9 eV, and can pull its centre too, which comes out at −4.75 eV, so neither is given as a value.", "Within 1.5 eV of the Fermi level the density of states, per eV and atom and averaged over about 0.1 eV, is highest (1.20) at −1.25 eV. Unaveraged, it is under 0.002, as in a gap or a very light band, from about +1.02 to +1.27 eV.", "The remaining notes are on the crystal's structure and ground state.", "The magnetic order is undecided, since the lowest states are too close to rank with confidence."]}, "run_times": {"this_property": ["Our DFT code, r²SCAN+rVV10 single point with density of states, 2 runs (18 atoms, 243 k-points, 1,280-point k-mesh for the density of states, spin-polarised): 12 to 13 min each on 16 vCPUs (AMD EPYC).", "Of these, the runs added for the analysis of the shells (methods run: r²SCAN+rVV10) used 3.2 vCPU-hours.", "Of these, the runs added for the analysis of the Fermi level (methods run: r²SCAN+rVV10) used 3.4 vCPU-hours.", "A calculation may also rest on runs that weren't added for it."]}}